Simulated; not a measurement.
{"property": "core-level binding energies and their shifts (XPS)", "surface": "bare NiSi(010), in the setting Pnma, whose b is the shortest axis", "species": "AlEt3 (triethylaluminium), after a reaction on the surface. It is split into C4H10Al (bonded to the surface's Ni) and C2H5 (bonded to the surface's Si). Within the adsorbate 1 Al–C bond opened.", "structure_from": "r²SCAN+rVV10 in our DFT code relaxed it, after a search with a learned potential. That search was for the whole adsorbate and met this product on the way, so other products may lie lower, and the barrier to it wasn't calculated. In that functional it lies at -2.98 eV from the clean slab and the free adsorbate.", "series": ["Core levels of the products of the adsorption of compounds of Al on bare NiSi(010), in the setting Pnma, whose b is the shortest axis, changing the ligands", "Core levels of the products of the adsorption of AlEt3 on bare silicides and aluminides, changing the compound"], "slab": "The slab was cut from the bulk crystal, with 5 atomic layers. The lowest 2 are held at the bulk's places. Here its cell has 40 Ni, 40 Si, Al, 6 C and 15 H in all, on 1.13 nm², which makes 0.89 of the added species per nm². This five-layer slab takes a (1×2) distortion of up to 0.5 Å, which is calculated and not a measured one, and an adsorbate can change it. The clean face is metastable, as a rearranged form of a slab of 80 atoms lies about 0.1 eV lower in r²SCAN+rVV10.", "definition": "A binding energy is the energy that takes one electron out of that atom's core shell, with the other electrons relaxed and the nuclei held, as in the main line of an X-ray photoelectron spectrum (XPS). It counts from the Fermi level. For a shift from a gas, the clean face's work function is added. A shift is this line less the other, so that a positive one is a higher binding energy. Its initial-state part is the change in the depth of the shell's Kohn–Sham level without a hole, and its final-state part is the rest, which is negative where the hole is better screened. Satellites, multiplets and vibrations are left out.", "method": "Plane-wave PAW DFT in VASP 6.6.1, in r²SCAN, RPBE and PBEsol, all on that one structure, with a cutoff of 450 eV, real-space projectors, Gaussian smearing of 0.15 eV, a shifted 3×3 mesh, and the Coulomb kernel cut off across the vacuum. The PAW files are Ni, Si_GW, Al_GW, C and H. Each energy is the difference of two self-consistent total energies, with and without the hole (ΔSCF). The hole is spherical and has no spin, and the rest of the core is frozen. The runs have no spin. The electron goes to the Fermi level. Our own classical correction, for a charge and its mirror image with the calculated dipole, takes out the repulsion of the hole's periodic images. Charges are Bader's, from critic2, and count the hole's own. They're only a rough guide to a shift, since a hole makes its atom's basin swell, and the border between two atoms of one element moves easily. So a species' gain of Bader electrons overstates what the hole draws from the slab, most of all where its atom is bonded to the surface. A bond here is a distance within about 0.4 Å of the sum of two covalent radii. For H that is 0.3 Å, so a line's fragment may be named without an H that bridges to the surface.", "scale": "The calculation gives only differences, so each functional is made to match one measured line of each element, which no shift depends on: Al 2p3/2 at 72.7 eV from the Fermi level in aluminium (as given by Preobrajenski et al., 2021); C 1s at 290.84 eV in CH4 gas (as given by Wang and Chong, 2025); Ni 2p3/2 at 852.8 eV from the Fermi level in NiAl (as given by Hsu et al., 1988); Si 2p3/2 at 107.1 eV in SiH4 gas (our estimate from the 107.3 eV that Ozaki et al., 2016 give for Si 2p, which we take for the doublet's centre).", "known_errors": "Our lab check was on faces of metals, clean and with atoms or small molecules. r²SCAN missed 19 measured shifts of the substrate's own top atoms by 0.07 eV on average, or 20% of their mean size (RPBE by 0.06 eV and PBEsol by 0.06 eV), and by 0.1 at most, and had the right sign in 15 of the 15 of 0.2 eV or more. It missed 34 binding energies by 0.20 eV on average, or 0.05% (RPBE by 0.26 eV and PBEsol by 0.27 eV), and by 0.7 at most. In a change of those from one species or surface to another it missed by 0.29 eV, or 23% of the changes' mean size. That met our own marks. It had no case like this one, with such a species on this sort of substrate, so these values' errors may be larger. The scale of Al and Ni is set in a metallic crystal, and carries over to other materials less well. On such scales r²SCAN's binding energies of gases were off from measurements by -0.1 to +0.1 eV for Sn, -1.2 to -0.3 eV for Ti, -1.1 to -0.3 eV for Cr, +0.3 to +0.4 eV for Fe and +0.2 to +0.9 eV for Co (at most 0.3%), and no other element was tested. A distance between such a line and another element's has that error too, and shifts between like compounds should be surer. On the molecules by which we chose the PAW files, r²SCAN's shifts differed on average from those of all-electron PySCF, whose whole core relaxes, by 0.15 eV for Al (6%; 6 molecules; 0.09 eV in the final-state part alone), 0.05 eV for C (1%; 10 molecules; 0.03 eV in the final-state part alone), 0.08 eV for Ni (8%; 3 molecules; 0.23 eV in the final-state part alone) and 0.18 eV for Si (7%; 6 molecules; 0.11 eV in the final-state part alone). In tests on Al, Cu or Ru, a line moved by 0.02 eV on average and 0.07 at most with the holes twice as far apart, at the same coverage (6 holes, in PBEsol); by 0.01 eV on average and 0.02 at most with a finer k-mesh (6 holes, in PBEsol); by 0.04 eV on average and 0.14 at most with a cutoff of 600 eV and exact projectors (6 holes, in r²SCAN). At the top of a tall species the holes' distance moved one by 0.11 eV. No thicker slab of a metal was tested. No shift of a surface species from a free molecule was checked against measurements, and such a one also has the error of the face's vacuum level. The lines are for this coverage, and include the field of the species in the other cells. In three PBEsol tests outside metals, a quarter of the coverage moved a line by 0.14 to 0.37 eV, or 14 to 27% of the species' change to the vacuum level. A line also depends on its structure: bonds 0.02 Å shorter moved one molecule's Hf 4f by 0.22 eV.", "substrate": {"about": "Its own lines are of a hole in a supercell of 96 atoms of the bulk crystal, at the slab's calculated lattice. The scales' crystals have lattices of their own, so even a pure metal's line can differ a little from the one that sets its scale.", "binding_energy_eV": {"Ni 2p3/2": {"r²SCAN": 853.74, "RPBE": 853.68, "PBEsol": 853.66}, "Si 2p3/2": {"r²SCAN": 99.57, "RPBE": 99.68, "PBEsol": 99.77}}, "clean_face's_work_function_eV": {"r²SCAN": 4.72, "RPBE": 4.54, "PBEsol": 4.73}, "work_function_with_the_species_in_r²SCAN_eV": 4.16}, "lines": [{"line": "Al 2p3/2", "atom": "Al1", "which_is": "Al in C4H10Al, bonded to 2 C, and to 2 Ni of the surface", "atoms_like_it_with_itself": 1, "bond_lengths_ang": {"C": [1.97, 2.13], "surface Ni": [2.32, 2.46]}, "height_over_the_clean_face's_outermost_heavy_atom_ang": 1.8, "binding_energy_eV": {"r²SCAN": 72.8, "RPBE": 72.83, "PBEsol": 72.81}, "shifts": [{"from": "free AlEt3's Al bonded to 3 C", "eV": {"r²SCAN": -1.39, "RPBE": -1.47, "PBEsol": -1.34}, "initial-state_part_in_r²SCAN_eV": 1.58, "final-state_part_in_r²SCAN_eV": -2.97}], "in_r²SCAN": {"bader_charge_without_and_with_the_hole_e": [2.0, 1.18], "species'_gain_of_bader_electrons_with_the_hole": 1.52, "correction_for_the_hole's_images_already_included_eV": -0.01}}, {"line": "C 1s", "atom": "C2", "which_is": "C in C2H5, bonded to 2 H and C, and to Si of the surface", "atoms_like_it_with_itself": 1, "bond_lengths_ang": {"H": [1.1, 1.1], "C": [1.52], "surface Si": [1.91]}, "height_over_the_clean_face's_outermost_heavy_atom_ang": 1.9, "binding_energy_eV": {"r²SCAN": 283.81, "RPBE": 283.85, "PBEsol": 283.91}, "shifts": [{"from": "free AlEt3's C bonded to 2 H, C and Al", "eV": {"r²SCAN": -0.83, "RPBE": -0.95, "PBEsol": -0.84}, "initial-state_part_in_r²SCAN_eV": 1.49, "final-state_part_in_r²SCAN_eV": -2.32}], "in_r²SCAN": {"bader_charge_without_and_with_the_hole_e": [-0.61, -1.37], "species'_gain_of_bader_electrons_with_the_hole": 0.48, "correction_for_the_hole's_images_already_included_eV": -0.02}}, {"line": "C 1s", "atom": "C3", "which_is": "C in C4H10Al, bonded to 2 H, C and Al, and to Ni of the surface", "atoms_like_it_with_itself": 1, "bond_lengths_ang": {"H": [1.1, 1.1], "C": [1.53], "Al": [2.13], "surface Ni": [2.22]}, "height_over_the_clean_face's_outermost_heavy_atom_ang": 2.4, "binding_energy_eV": {"r²SCAN": 283.68, "RPBE": 283.74, "PBEsol": 283.82}, "shifts": [{"from": "free AlEt3's C bonded to 2 H, C and Al", "eV": {"r²SCAN": -0.97, "RPBE": -1.06, "PBEsol": -0.93}, "initial-state_part_in_r²SCAN_eV": 1.58, "final-state_part_in_r²SCAN_eV": -2.55}], "in_r²SCAN": {"bader_charge_without_and_with_the_hole_e": [-0.61, -1.26], "species'_gain_of_bader_electrons_with_the_hole": 0.57, "correction_for_the_hole's_images_already_included_eV": -0.04}}, {"line": "C 1s", "atom": "C4", "which_is": "C in C4H10Al, bonded to 2 H, C and Al", "atoms_like_it_with_itself": 1, "bond_lengths_ang": {"H": [1.1, 1.1], "C": [1.53], "Al": [1.97]}, "height_over_the_clean_face's_outermost_heavy_atom_ang": 3.5, "binding_energy_eV": {"r²SCAN": 283.66, "RPBE": 283.74, "PBEsol": 283.79}, "shifts": [{"from": "free AlEt3's C bonded to 2 H, C and Al", "eV": {"r²SCAN": -0.98, "RPBE": -1.06, "PBEsol": -0.95}, "initial-state_part_in_r²SCAN_eV": 0.89, "final-state_part_in_r²SCAN_eV": -1.87}], "in_r²SCAN": {"bader_charge_without_and_with_the_hole_e": [-0.65, -1.31], "species'_gain_of_bader_electrons_with_the_hole": 0.59, "correction_for_the_hole's_images_already_included_eV": -0.13}}, {"line": "C 1s", "atom": "C5", "which_is": "C in C2H5, bonded to 3 H and C", "atoms_like_it_with_itself": 1, "bond_lengths_ang": {"H": [1.09, 1.09, 1.1], "C": [1.52]}, "height_over_the_clean_face's_outermost_heavy_atom_ang": 2.5, "binding_energy_eV": {"r²SCAN": 284.4, "RPBE": 284.42, "PBEsol": 284.4}, "shifts": [{"from": "free AlEt3's C bonded to 3 H and C", "eV": {"r²SCAN": -1.23, "RPBE": -1.34, "PBEsol": -1.24}, "initial-state_part_in_r²SCAN_eV": 0.96, "final-state_part_in_r²SCAN_eV": -2.19}], "in_r²SCAN": {"bader_charge_without_and_with_the_hole_e": [-0.03, -1.13], "species'_gain_of_bader_electrons_with_the_hole": 0.43, "correction_for_the_hole's_images_already_included_eV": -0.04}}, {"line": "C 1s", "atom": "C6", "which_is": "C in C4H10Al, bonded to 3 H and C", "atoms_like_it_with_itself": 2, "bond_lengths_ang": {"H": [1.09, 1.09, 1.09], "C": [1.53]}, "height_over_the_clean_face's_outermost_heavy_atom_ang": 3.5, "binding_energy_eV": {"r²SCAN": 284.48, "RPBE": 284.54, "PBEsol": 284.5}, "shifts": [{"from": "free AlEt3's C bonded to 3 H and C", "eV": {"r²SCAN": -1.14, "RPBE": -1.22, "PBEsol": -1.13}, "initial-state_part_in_r²SCAN_eV": 0.56, "final-state_part_in_r²SCAN_eV": -1.7}], "in_r²SCAN": {"bader_charge_without_and_with_the_hole_e": [0.05, -1.07], "species'_gain_of_bader_electrons_with_the_hole": 0.43, "range_of_the_like_atoms'_initial-state_shifts_from_this_one_eV": [0.0, 0.33], "correction_for_the_hole's_images_already_included_eV": -0.15}}, {"line": "Ni 2p3/2", "atom": "Ni7", "which_is": "surface Ni bonded to 4 Si, and to C and Al of the species", "atoms_like_it_with_itself": 1, "bond_lengths_ang": {"Si": [2.26, 2.32, 2.34, 2.4], "species C": [2.22], "species Al": [2.32]}, "height_over_the_clean_face's_outermost_heavy_atom_ang": 0.2, "binding_energy_eV": {"r²SCAN": 853.21, "RPBE": 853.17, "PBEsol": 853.16}, "shifts": [{"from": "the substrate's own line", "eV": {"r²SCAN": -0.52, "RPBE": -0.51, "PBEsol": -0.5}, "initial-state_part_in_r²SCAN_eV": -0.5, "final-state_part_in_r²SCAN_eV": -0.02}], "in_r²SCAN": {"bader_charge_without_and_with_the_hole_e": [-0.54, -0.12], "correction_for_the_hole's_images_already_included_eV": 0.0}}, {"line": "Si 2p3/2", "atom": "Si8", "which_is": "surface Si bonded to 4 Ni and Si, and to C of the species", "atoms_like_it_with_itself": 1, "bond_lengths_ang": {"Ni": [2.32, 2.43, 2.47, 2.48], "Si": [2.47], "species C": [1.91]}, "height_over_the_clean_face's_outermost_heavy_atom_ang": 0.2, "binding_energy_eV": {"r²SCAN": 99.45, "RPBE": 99.54, "PBEsol": 99.65}, "shifts": [{"from": "the substrate's own line", "eV": {"r²SCAN": -0.12, "RPBE": -0.14, "PBEsol": -0.11}, "initial-state_part_in_r²SCAN_eV": -0.21, "final-state_part_in_r²SCAN_eV": 0.09}], "in_r²SCAN": {"bader_charge_without_and_with_the_hole_e": [0.93, -0.02], "correction_for_the_hole's_images_already_included_eV": 0.0}}, {"line": "Ni 2p3/2", "atom": "Ni9", "which_is": "surface Ni bonded to 5 Si, and to Al of the species", "atoms_like_it_with_itself": 1, "bond_lengths_ang": {"Si": [2.27, 2.32, 2.38, 2.47, 2.57], "species Al": [2.46]}, "height_over_the_clean_face's_outermost_heavy_atom_ang": -0.1, "binding_energy_eV": {"r²SCAN": 853.19, "RPBE": 853.15, "PBEsol": 853.14}, "shifts": [{"from": "the substrate's own line", "eV": {"r²SCAN": -0.54, "RPBE": -0.53, "PBEsol": -0.52}, "initial-state_part_in_r²SCAN_eV": -0.56, "final-state_part_in_r²SCAN_eV": 0.02}], "in_r²SCAN": {"bader_charge_without_and_with_the_hole_e": [-0.61, -0.18], "correction_for_the_hole's_images_already_included_eV": 0.0}}], "agreement_of_the_functionals": {"shifts_whose_sign_they_agree_on": 9, "shifts_whose_sign_they_disagree_on": 0, "their_mean_span": "0.08 eV, or 10% of the shifts' mean size"}, "clean_face's_top_atoms'_binding_energies_in_r²SCAN_eV": ["Si bonded to 4 Ni and Si, 0.0 Å deep: 98.99", "Ni bonded to 4 Si, 0.0 Å deep: 852.90", "Si bonded to 5 Ni, 0.0 Å deep: 99.49", "Ni bonded to 5 Si, 0.1 Å deep: 852.82", "Ni bonded to 6 Si, 1.4 Å deep: 853.49", "Si bonded to 6 Ni and Si, 1.7 Å deep: 99.35", "Ni bonded to 6 Si, 2.0 Å deep: 853.55"], "structure": {"about": "In Å, with z along the outward normal. The atoms with lines are numbered, and the rest of the species and the slab's nearest atoms follow.", "cell_ang": [[10.179, 0.0, 0.0], [0.0, 11.095, 0.0], [0.0, 0.0, 22.0]], "atoms": ["Al1 0.00 0.00 0.00", "C2 1.23 3.45 0.07", "C3 -1.43 1.48 0.56", "C4 0.58 -0.84 1.68", "C5 0.51 4.64 0.68", "C6 1.95 -1.52 1.68", "Ni7 -1.08 1.26 -1.63", "Si8 0.62 2.83 -1.64", "Ni9 1.44 0.52 -1.93", "H 2.19 -1.96 2.66", "H 2.00 -2.32 0.94", "H 2.75 -0.81 1.44", "H 0.52 -0.08 2.47", "H -0.20 -1.58 1.95", "H 0.94 4.92 1.65", "H 0.59 5.53 0.03", "H -0.55 4.45 0.82", "H 2.30 3.67 -0.07", "H 1.20 2.60 0.76", "C -2.56 0.73 1.28", "H -3.36 0.47 0.59", "H -2.22 -0.21 1.74", "H -2.99 1.34 2.07", "H -0.73 1.90 1.28", "H -1.85 2.37 0.07", "Si -0.19 0.39 -3.51", "Si 3.29 -0.88 -1.90", "Si -2.51 2.16 -3.24", "Si 2.40 2.25 -3.25", "Si -1.91 -0.98 -1.90", "Ni -0.98 3.85 -3.15", "Ni 1.53 4.45 -3.28", "Ni 1.55 -1.09 -3.85", "Ni 1.42 6.94 -1.88", "Si 0.71 -1.95 -1.90", "Ni -3.63 0.59 -1.98", "Ni 3.95 1.36 -1.90", "Si 3.13 5.53 -1.91", "Si -1.97 5.48 -1.80", "Ni 1.44 1.14 -5.06", "Si 5.66 2.76 -1.90", "Ni -1.10 -3.41 -1.93", "Si -0.09 6.07 -3.30", "Si 0.60 3.32 -5.05", "Ni -1.07 1.80 -5.11", "Si -4.38 -1.95 -1.87"]}, "run_times": ["the ground state of a slab in VASP, in PBEsol and then RPBE and then r²SCAN (102 atoms): 1,974 s on 16 vCPUs (Intel Xeon).", "a core hole of a slab in VASP, in PBEsol and then RPBE and then r²SCAN, 9 runs (102 atoms): 1,157 to 3,614 s each on 16 vCPUs (AMD EPYC, Intel Xeon)."]}